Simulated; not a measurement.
{"formula": "PdCuAu", "space_group": "I4mm", "property": "optical response and colour of a metal", "method": {"name": "r²SCAN", "program": "dft", "known_error": "In our tests on 21 metals, its reflectance near 633 nm missed the measured one by 4 percentage points in the median, but by 19 to 28 in copper, TiN and AuAl₂, and in an earlier test by 38 in VN."}, "notes": ["The spectrum is that of independent particles, without local fields or spin–orbit coupling. The free electrons' damping isn't calculated, but taken as 0.1 eV. The transitions between bands are smeared by 0.1 eV, and their lifetimes, which would smooth peaks and dips, are left out.", "A reflectance is a flat surface's at normal incidence, and the colour is that of its mirror reflection in daylight. They and ε are means over polarisations. The film is free-standing and has that mean ε, and the sunlight is AM1.5G. The sphere is far smaller than the wavelength, and a value for a range is a mean over photon energy.", "r²SCAN puts the filled d bands of Cu and Au too high, so any transitions from them begin too low, in a true metal by some tenths of an eV.", "The lowest plasmon is taken as the first energy at which ε₁ rises through zero with an ε₂ under 2, or under 5 if that zero is sharp."], "structure": {"cell": {"a": 2.904, "c": 10.394}, "sites": [["Pd", "2a", 0, 0, 0], ["Cu", "2a", 0, 0, 0.3491], ["Au", "2a", 0, 0, 0.688]], "relaxed_in": "r²SCAN", "starting_structure": "a calculated one from the Alexandria database"}, "values": {"unscreened_plasma_energy_of_free_electrons_eV": 6.68, "least_unscreened_plasma_energy_over_polarisations_eV": 6.63, "polarisation_of_plasmon_and_onset": "none, as they are those of the mean ε", "lowest_plasmon_eV": null, "interband_onset_eV": null, "reflectance_percent": {"450 nm": 55, "550 nm": 61, "633 nm": 64, "650 nm": 65}, "permittivity_at_633_nm": {"ε1": -9.2, "ε2": 16}, "interband_ε2": {"0.5 eV": 28, "0.75 eV": 22, "1 eV": 29, "1.25 eV": 30, "1.5 eV": 22, "2 eV": 15, "3 eV": 9.1, "5 eV": 4.8}, "plasmonic_quality_−ε1/ε2_at_633_nm": 0.58, "colour_CIELAB": {"L*": 82, "a*": 0, "b*": 5, "C*": 5}, "sunlight_absorbed_by_an_opaque_piece_percent": 32, "daylight_through_a_10_nm_film_percent": 29, "width_of_hyperbolic_range_eV": 0.0, "absorption_of_a_small_sphere_in_water_um2_per_um3": {"400 to 700 nm": 21, "700 to 1350 nm": 4.5}, "mean_interband_ε2_from_800_to_2500_nm": 26}, "ground_state": {"method": "r²SCAN", "program": "dft", "energy_above_hull_meV_per_atom": 20, "magnetic_order": "none"}, "notes_on_the_results": {"notes": ["The free electrons' plasma energy is 6.68 eV (6.6 across c and 6.8 along c). The mean ε₁ first rises through zero at 6.52 eV, but with an ε₂ of 3.8 that is too damped to count as a plasmon. With such a loss a zero counts only if its width is under a fifth of its energy, and this one's width is more than that energy. The mean ε has no plasmon up to 24 eV.", "Up to 8 eV, the mean ε₂ of the transitions between bands has local peaks of 28 at 0.4 eV and 31 at 1.1 eV. It is already over 1 at 0.3 eV, the lowest energy that is looked at, so no onset is given.", "At 633 nm, depending on the polarisation, it reflects 62% across c and 66% along c, a contrast of 4 points.", "The absorption of a small sphere of it in water has no strong, clear peak between 0.5 and 5 eV, but rises to 85 μm² per μm³ by 5 eV. The sphere's plasmon needs ε₁ near −3.5 and a small ε₂.", "From 6.00 eV to 6.58 eV, ε₁ is negative for one polarisation and positive for another. But to count as hyperbolic it has to be larger in size than ε₂ in both, and no such range is 0.05 eV wide. Within that stretch it comes nearest at 6.42 eV, where ε is −0.16 + 3.9i across c and 0.15 + 3.7i along c."]}, "run_times": {"this_property": ["r²SCAN single point with independent-particle optics (3 atoms, 1,728 k-points, 20 empty bands, k·p interpolation between the k-points): 2.0 min on 4 vCPUs (AMD EPYC)."]}}